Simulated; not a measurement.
{"material": "HfO2 with La on 12.5% of the cation sites, Ge on 6.25% of the cation sites and compensating vacancies on 3.12% of the O sites, stress-free", "wanted": "its permittivity, stiffness and piezoelectric constants", "series": ["Fluorite oxides with 4 La on cation sites, 2 Ge on cation sites and 2 anion vacancies, in a cell of 32 formula units, stress-free: the host changes", "HfO2 with 4 X on cation sites, 2 Ge on cation sites and 2 anion vacancies, in a cell of 32 formula units, stress-free: the element X changes", "HfO2 with 4 La on cation sites, 2 X on cation sites and 2 anion vacancies, in a cell of 32 formula units, stress-free: the element X changes", "HfO2 with 2n La on cation sites, n Ge on cation sites and n anion vacancies, in a cell of 32 formula units, stress-free: the number n changes"], "method": "Plane-wave PAW DFT in our DFT code, at 0 K, in a neutral periodic cell of 32 formula units, Hf26La4Ge2O62, with a smooth cutoff centred at 570 eV (510 in HSE06). Structures were searched with the learned potential PET-MAD, and relaxed on the forces of r²SCAN+rVV10. The cations are in one fixed quasi-random arrangement. Vacancies and guest anions are on the lowest sites that a search of each stress-free phase found. The search for the tetragonal phase leans against forms in which Hf and Zr lose their eighth bond, so such a form can lie lower. The cell's edges are relaxed and its angles held, but for the monoclinic one. Values in r²SCAN, PBEsol, LDA and HSE06 are each relaxed again in that functional, on its own lattice. Gaps are between the last filled and the first empty level on four k-points that include Γ, after a search for lower electronic states. Optical permittivities and Born charges are by perturbation theory, on k-points that our DFT code refines. The ions' harmonic response, the stiffness and the Berry phases are by finite differences on the k-point (¼, ¼, ¼), and in HSE06 on those four points.", "definitions": "Permittivities are relative and at fixed strain, stiffnesses are at fixed field, and piezoelectric constants are the proper ones. All are those of one domain, with no part from moving walls, hopping defects or a change of phase. Axes 1, 2 and 3 are x, y and z, which lie along or near each cell's a, b and c. In the polar phase a is the long axis, and c points along the polarisation as counted from the fluorite structure. The tetragonal phase has a cell like the fluorite's, and its fourfold axis is that of its largest shift, which is usually a. d33f is along c, with the plane across it clamped. A mean is a third of the trace. The effective polar frequency is that at which one vibration with all the Born charges' strength would give the ions' part of the permittivity. The shifts are means along axis 3, for a field or a strain along it, and linearity is tested only there. Coordinations are Hoppe's effective ones.", "known_errors": ["Mean errors of r²SCAN+rVV10 against measurements at room temperature, with marks that were set beforehand: monoclinic and polar fluorites' static permittivity, 17% on 4 values (mark 25%); bulk yttria-stabilised zirconia's static permittivity, 21% on 4 values (mark 20%) and 44% on 1 change with doping, which misses; doped tetragonal and cubic films' static permittivity, 41% on 6 values (mark 25%), which misses; yttria-stabilised zirconia's optical permittivity, 9% on 1 value (mark 10%).", "For HfO2 and its alloys alone, the sizes were off by these amounts: static permittivity −31 to +145% (8 values).", "For ZrO2 and its alloys alone, the sizes were off by these amounts: static permittivity −11 to +27% (6 values); optical permittivity +9% (1 value).", "Laboratories differ by up to about half on these permittivities. Stiffnesses, piezoelectric constants, strained films and uncompensated vacancies weren't checked against measurements.", "Against denser k-meshes, in one or two doped cells, the semilocal permittivities, stiffnesses and e33 moved by 0.2% at most, and the shears' e by under 2%, but the one k-point splits tetragonal HfO2's two equal principal values by up to 6%.", "In 16 polar cells VASP, along our DFT code's patterns of shifts, differed on average by 2.9% in the ions' part of ε33, 3.7% in e33 and 0.6% in C33.", "In 3 doped hafnias, the standard deviation between two or three quasi-random arrangements was 0 to 2% in the monoclinic phase's mean static permittivity, 1 to 5% in the polar one's, 18 to 39% in the tetragonal one's and 7 to 43% in e33.", "In 5 doped zirconias, the standard deviation between two or three quasi-random arrangements was 0 to 1% in the monoclinic phase's mean static permittivity, 1 to 10% in the polar one's, 2 to 7% in the tetragonal one's and 3 to 32% in e33."], "doubts": ["Some of these results are doubtful; see the notes after them."], "phases": {"polar orthorhombic (Pca2₁)": {"mean_static_permittivity": {"r²SCAN+rVV10": 24.5, "r²SCAN": 24.9, "PBEsol": 25.6, "HSE06": 24.3}, "static_permittivity_11_22_33": {"r²SCAN+rVV10": [19.4, 26.0, 28.0], "r²SCAN": [19.8, 26.3, 28.5], "PBEsol": [20.7, 27.6, 28.6], "HSE06": [19.2, 25.6, 28.1]}, "mean_optical_permittivity": {"r²SCAN+rVV10": 4.61, "r²SCAN": 4.57, "PBEsol": 5.01, "HSE06": 4.28}, "e33_C_per_m2": {"PBEsol": -0.98, "HSE06": -1.31}, "e31_C_per_m2": {"PBEsol": -1.31, "HSE06": -1.9}, "e32_C_per_m2": {"PBEsol": -0.48, "HSE06": -0.6}, "e15_C_per_m2": {"PBEsol": -0.12, "HSE06": -0.21}, "e24_C_per_m2": {"PBEsol": 0.75, "HSE06": 0.65}, "d33_pm_per_V": {"PBEsol": -2.1, "HSE06": -6.7}, "d31_pm_per_V": {"PBEsol": -6.4, "HSE06": -10.9}, "d32_pm_per_V": {"PBEsol": 2.4, "HSE06": 6.8}, "d15_pm_per_V": {"PBEsol": -14.2, "HSE06": -85.3}, "d24_pm_per_V": {"PBEsol": 9.3, "HSE06": -7.8}, "d33f_pm_per_V": {"PBEsol": -2.56, "HSE06": -5.35}, "C11_C22_C33_GPa": {"PBEsol": [238, 345, 323], "HSE06": [202, 349, 317]}, "C23_C13_C12_GPa": {"PBEsol": [135, 80, 118], "HSE06": [129, 54, 103]}, "C44_C55_C66_GPa": {"PBEsol": [56, 20, 75], "HSE06": [66, 10, 75]}, "Hill_bulk_and_shear_moduli_GPa": {"PBEsol": [169, 49], "HSE06": [151, 41]}, "gap_eV": {"r²SCAN+rVV10": 4.27, "r²SCAN": 4.29, "PBEsol": 3.7, "HSE06": 5.4}, "lattice_constants_A": {"r²SCAN+rVV10": [5.31, 5.114, 5.097], "r²SCAN": [5.345, 5.121, 5.116], "PBEsol": [5.298, 5.113, 5.094], "HSE06": [5.349, 5.119, 5.12]}, "no_value": {"r²SCAN+rVV10": "It's unstable against some strain, so nothing that rests on its stiffness is given.", "r²SCAN": "It's unstable against some strain, so nothing that rests on its stiffness is given.", "LDA": "It distorted past our own limits for counting it as that phase, or changed its variant. It ended 0.31 Å rms from the pure polar phase, with 5 atoms over 0.7 Å from its sites, and 36% of the way to the tetragonal phase."}, "what_explains_them_in_r²SCAN+rVV10": {"volume_per_cation_site_A3": 34.6, "density_g_per_cm3": 9.499, "by_element": {"La": {"coordination": 6.6, "bond_A": 2.41, "bader_charge_e": 2.15, "mean_born_charge_e": 4.28, "shift_against_O_pm_per_MV_per_cm": 1.08}, "Hf": {"coordination": 6.2, "bond_A": 2.112, "bader_charge_e": 2.72, "mean_born_charge_e": 5.17, "shift_against_O_pm_per_MV_per_cm": 1.09}, "Ge": {"coordination": 4.7, "bond_A": 1.853, "bader_charge_e": 2.5, "mean_born_charge_e": 4.08, "shift_against_O_pm_per_MV_per_cm": 1.07}, "O": {"coordination": 2.9, "bond_A": 2.098, "bader_charge_e": -1.36, "mean_born_charge_e": -2.57}}, "largest_shear_stress_that_the_held_shape_leaves_GPa": 1.0, "anions'_mean_polar_shift_A": 0.164, "vacancies'_and_guest_anions'_sites": [{"what": "anion vacancy", "bonded_sites": ["Hf", "Hf", "Hf", "La"], "nearest_dopant_A": 2.2, "nearest_vacancy_A": 6.1}, {"what": "anion vacancy", "bonded_sites": ["Hf", "Hf", "Hf", "La"], "nearest_dopant_A": 2.2, "nearest_vacancy_A": 6.1}], "effective_polar_frequency_per_cm": 271, "ions'_part_of_the_permittivity_33": {"linear": 23.4, "between fields of ±1 MV/cm": 23.5}}}, "tetragonal (P4₂/nmc)": {"mean_static_permittivity": {"r²SCAN+rVV10": 27.0, "r²SCAN": 32.5, "PBEsol": 28.8, "LDA": 27.2, "HSE06": 26.3}, "static_permittivity's_principal_values": {"r²SCAN+rVV10": [22.5, 25.1, 33.3], "r²SCAN": [23.5, 25.6, 48.4], "PBEsol": [24.1, 27.1, 35.2], "LDA": [22.9, 26.9, 31.6], "HSE06": [22.2, 24.6, 31.9]}, "mean_optical_permittivity": {"r²SCAN+rVV10": 4.63, "r²SCAN": 4.6, "PBEsol": 5.03, "LDA": 5.05, "HSE06": 4.32}, "Hill_bulk_and_shear_moduli_GPa": {"r²SCAN+rVV10": [202, 74]}, "gap_eV": {"r²SCAN+rVV10": 4.54, "r²SCAN": 4.58, "PBEsol": 4.04, "LDA": 3.97, "HSE06": 5.77}, "lattice_constants_A": {"r²SCAN+rVV10": [5.18, 5.144, 5.132], "r²SCAN": [5.197, 5.158, 5.146], "PBEsol": [5.172, 5.141, 5.126], "LDA": [5.124, 5.097, 5.08], "HSE06": [5.191, 5.158, 5.146]}, "share_of_Hf_and_Zr_with_eight_bonds_of_those_that_vacancies_allow": {"r²SCAN+rVV10": 0.21, "r²SCAN": 0.21, "PBEsol": 0.21, "LDA": 0.36, "HSE06": 0.21}, "what_explains_them_in_r²SCAN+rVV10": {"volume_per_cation_site_A3": 34.19, "density_g_per_cm3": 9.613, "by_element": {"La": {"coordination": 7.5, "bond_A": 2.438, "bader_charge_e": 2.15, "mean_born_charge_e": 4.23, "shift_against_O_pm_per_MV_per_cm": 0.86}, "Hf": {"coordination": 6.5, "bond_A": 2.132, "bader_charge_e": 2.72, "mean_born_charge_e": 5.18, "shift_against_O_pm_per_MV_per_cm": 0.9}, "Ge": {"coordination": 4.0, "bond_A": 1.784, "bader_charge_e": 2.5, "mean_born_charge_e": 3.89, "shift_against_O_pm_per_MV_per_cm": 0.63}, "O": {"coordination": 3.0, "bond_A": 2.107, "bader_charge_e": -1.36, "mean_born_charge_e": -2.57}}, "largest_shear_stress_that_the_held_shape_leaves_GPa": 1.0, "anions'_mean_tetragonal_shift_along_a_b_c_A": [0.17, 0.13, 0.0], "vacancies'_and_guest_anions'_sites": [{"what": "anion vacancy", "bonded_sites": ["Hf", "Hf", "Hf", "Hf"], "nearest_dopant_A": 4.2, "nearest_vacancy_A": 6.5}, {"what": "anion vacancy", "bonded_sites": ["Hf", "Hf", "Hf", "Hf"], "nearest_dopant_A": 4.3, "nearest_vacancy_A": 6.5}], "effective_polar_frequency_per_cm": 254, "ions'_part_of_the_permittivity_33": {"linear": 21.4, "between fields of ±1 MV/cm": 21.5}}}, "monoclinic (P2₁/c)": {"mean_static_permittivity": {"r²SCAN+rVV10": 19.5, "r²SCAN": 20.0, "PBEsol": 20.5, "LDA": 19.1, "HSE06": 19.4}, "static_permittivity's_principal_values": {"r²SCAN+rVV10": [16.0, 20.5, 22.1], "r²SCAN": [16.5, 20.9, 22.6], "PBEsol": [16.8, 21.4, 23.5], "LDA": [16.0, 20.2, 21.2], "HSE06": [16.3, 20.3, 21.6]}, "mean_optical_permittivity": {"r²SCAN+rVV10": 4.52, "r²SCAN": 4.49, "PBEsol": 4.91, "LDA": 4.96, "HSE06": 4.2}, "Hill_bulk_and_shear_moduli_GPa": {"r²SCAN+rVV10": [171, 81]}, "gap_eV": {"r²SCAN+rVV10": 3.98, "r²SCAN": 4.05, "PBEsol": 3.36, "LDA": 3.36, "HSE06": 5.25}, "lattice_constants_A": {"r²SCAN+rVV10": [5.354, 5.149, 5.166], "r²SCAN": [5.38, 5.167, 5.176], "PBEsol": [5.346, 5.15, 5.171], "LDA": [5.255, 5.103, 5.148], "HSE06": [5.383, 5.174, 5.174]}, "what_explains_them_in_r²SCAN+rVV10": {"angles_deg": [90.0, 90.0, 98.0], "volume_per_cation_site_A3": 35.25, "density_g_per_cm3": 9.323, "by_element": {"La": {"coordination": 6.4, "bond_A": 2.389, "bader_charge_e": 2.15, "mean_born_charge_e": 4.28, "shift_against_O_pm_per_MV_per_cm": 0.9}, "Hf": {"coordination": 6.4, "bond_A": 2.119, "bader_charge_e": 2.71, "mean_born_charge_e": 5.09, "shift_against_O_pm_per_MV_per_cm": 0.62}, "Ge": {"coordination": 5.3, "bond_A": 1.902, "bader_charge_e": 2.49, "mean_born_charge_e": 4.23, "shift_against_O_pm_per_MV_per_cm": 0.55}, "O": {"coordination": 3.1, "bond_A": 2.11, "bader_charge_e": -1.36, "mean_born_charge_e": -2.55}}, "largest_shear_stress_that_the_held_shape_leaves_GPa": 1.7, "vacancies'_and_guest_anions'_sites": [{"what": "anion vacancy", "bonded_sites": ["Ge", "Hf", "La"], "nearest_dopant_A": 2.0, "nearest_vacancy_A": 8.6}, {"what": "anion vacancy", "bonded_sites": ["Hf", "Hf", "La"], "nearest_dopant_A": 2.1, "nearest_vacancy_A": 8.6}], "effective_polar_frequency_per_cm": 307, "ions'_part_of_the_permittivity_33": {"linear": 15.7, "between fields of ±1 MV/cm": 15.7}}}}, "changes": {"from": "HfO2, stress-free", "the polar phase's mean static permittivity": {"r²SCAN+rVV10": 3.6, "r²SCAN": 3.3, "PBEsol": 3.3, "HSE06": 3.5, "methods_agree_on_the_sign": "yes"}, "the polar phase's e33, in C/m²": {"PBEsol": 0.36, "HSE06": -0.01, "methods_agree_on_the_sign": "too close to tell"}, "the polar phase's d33 with its plane clamped, in pm/V": {"PBEsol": 0.86, "HSE06": -2.24, "methods_agree_on_the_sign": "no"}, "the tetragonal phase's mean static permittivity": {"r²SCAN+rVV10": -52.6, "r²SCAN": -89.6, "PBEsol": -56.6, "LDA": -29.0, "HSE06": -55.0, "methods_agree_on_the_sign": "yes"}, "the monoclinic phase's mean static permittivity": {"r²SCAN+rVV10": 2.2, "r²SCAN": 2.4, "PBEsol": 2.3, "LDA": 1.6, "HSE06": 2.4, "methods_agree_on_the_sign": "yes"}}, "r²SCAN+rVV10_structure_of_the_polar_phase": {"cell_A": [[10.62, 0.0, 0.0], [0.0, 10.228, 0.0], [0.0, 0.0, 10.194]], "fractional_positions": {"La": "0.0017 0.9822 0.9874; 0.4976 0.5061 0.5044; 0.5035 0.2525 0.2404; 0.2454 0.5107 0.7674", "Hf": "0.9832 0.0029 0.4954; 0.9816 0.7327 0.7332; 0.0098 0.7559 0.2622; 0.9815 0.4927 0.0113; 0.9863 0.4844 0.5014; 0.0063 0.2577 0.7463; 0.0268 0.2539 0.2527; 0.7687 0.9938 0.7388; 0.7675 0.9939 0.2413; 0.7377 0.7481 0.0046; 0.7364 0.7663 0.5022; 0.7671 0.4852 0.2563; 0.7283 0.2487 0.9913; 0.7385 0.2607 0.4989; 0.4761 0.9870 0.9981; 0.4931 0.9928 0.5013; 0.5199 0.7556 0.2521; 0.5160 0.5123 0.9732; 0.5154 0.2488 0.7445; 0.2675 0.0046 0.7403; 0.2672 0.9882 0.2643; 0.2475 0.7449 0.0215; 0.2286 0.7634 0.5145; 0.2501 0.5125 0.2564; 0.2301 0.2446 0.9964; 0.2376 0.2640 0.5052", "Ge": "0.7761 0.4893 0.7527; 0.5069 0.7636 0.7444", "O": "0.8448 0.8409 0.8574; 0.8890 0.8616 0.6112; 0.8607 0.8613 0.3702; 0.8849 0.8373 0.1237; 0.9230 0.5740 0.8352; 0.8292 0.6090 0.6164; 0.9184 0.6002 0.3486; 0.8296 0.5944 0.0897; 0.8430 0.3552 0.8636; 0.8880 0.3606 0.6214; 0.8719 0.3540 0.3748; 0.9002 0.3578 0.1279; 0.9243 0.0924 0.8052; 0.8253 0.0996 0.5705; 0.9368 0.0913 0.3217; 0.8216 0.0952 0.0757; 0.5857 0.8590 0.8666; 0.6469 0.9166 0.6091; 0.6135 0.8823 0.3740; 0.6403 0.8911 0.1160; 0.6775 0.5916 0.8632; 0.5890 0.6831 0.6199; 0.6709 0.6417 0.3530; 0.5841 0.6538 0.0933; 0.5920 0.3574 0.8832; 0.6596 0.3939 0.6500; 0.6365 0.3868 0.3740; 0.6462 0.3974 0.1137; 0.6750 0.1382 0.8196; 0.5689 0.1705 0.5647; 0.6875 0.1419 0.3333; 0.5756 0.1407 0.0574; 0.3070 0.8956 0.9041; 0.4025 0.8691 0.6540; 0.3586 0.8543 0.3964; 0.3923 0.8541 0.1340; 0.4264 0.6460 0.8437; 0.3271 0.6230 0.5910; 0.4155 0.6059 0.3108; 0.3343 0.5777 0.0753; 0.3637 0.3710 0.9295; 0.3759 0.3469 0.6433; 0.3458 0.3700 0.3709; 0.4230 0.0997 0.8314; 0.3269 0.0925 0.5719; 0.4324 0.0681 0.3298; 0.3305 0.1031 0.0963; 0.1332 0.8827 0.6560; 0.1096 0.8921 0.3870; 0.1476 0.8665 0.1413; 0.1256 0.7117 0.8711; 0.0779 0.6375 0.5951; 0.1666 0.6573 0.3557; 0.0897 0.6190 0.1206; 0.0931 0.3718 0.8918; 0.1267 0.3823 0.6257; 0.1101 0.3939 0.3786; 0.1711 0.3698 0.1391; 0.1642 0.1396 0.8366; 0.0787 0.1494 0.5825; 0.1853 0.1508 0.3398; 0.0812 0.1515 0.0935"}}, "notes_on_the_results": {"doubts": ["In every method the polar cell lies 35 to 38% of the way from the pure phase to the tetragonal phase, so its piezoelectric constants can be far from an undistorted one's.", "In r²SCAN+rVV10 and r²SCAN the polar cell would deform if it were wholly free, so its permittivity is only that of a held cell.", "The polar phase's softest strain has a modulus of 9 GPa in PBEsol and 3 GPa in HSE06, so the constants d that involve it are uncertain.", "In every method the tetragonal cell has distorted with the cell's own period, and only 21 to 36% of the Hf and Zr that could have eight bonds keep them. That can halve its permittivity.", "In r²SCAN+rVV10, r²SCAN and HSE06 the monoclinic cell lies 25 to 26% of the way from the pure phase to the polar phase, so its permittivity can be far from an undistorted one's."]}, "run_times": ["one phase's search with PET-MAD, and its r²SCAN+rVV10 relaxations in our DFT code, 6 runs (94 atoms): 1,260 to 6,810 s each on 8 vCPUs (AMD EPYC, Intel Xeon).", "r²SCAN+rVV10 relaxations and responses to fields and strains, for 3 phases, in our DFT code (94 atoms): 3,688 s on 16 vCPUs (AMD EPYC).", "the phases relaxed again in r²SCAN, in our DFT code, with steps from PET-MAD (94 atoms): 195 s on 8 vCPUs (AMD EPYC).", "r²SCAN relaxations and responses to fields and strains, for 3 phases, in our DFT code (94 atoms): 2,042 s on 16 vCPUs (AMD EPYC).", "the phases relaxed again in PBEsol, in our DFT code, with steps from PET-MAD (94 atoms): 172 s on 8 vCPUs (AMD EPYC).", "PBEsol relaxations and responses to fields and strains, for 3 phases, in our DFT code (94 atoms): 1,893 s on 16 vCPUs (AMD EPYC).", "the phases relaxed again in LDA, in our DFT code, with steps from PET-MAD (94 atoms): 297 s on 8 vCPUs (AMD EPYC).", "LDA relaxations and responses to fields and strains, for 2 phases, in our DFT code (94 atoms): 1,079 s on 16 vCPUs (Intel Xeon).", "HSE06 relaxations and responses to fields and strains, for 3 phases, in our DFT code (94 atoms): 558 s on one H100."]}